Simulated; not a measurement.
{"formula": "ScNbB3", "space_group": "Cmcm", "property": "plasma frequency and Fermi velocity", "method": {"name": "r²SCAN", "program": "The DFT code and BoltzTraP2 26.3.1", "known_error": "In our tests on 28 metals, its plasma frequencies missed the measured ones by 13% in the median and were mostly too high, most of all in the magnets Fe and FeSn, at 1.7 and 2.6 times the measured."}, "notes": ["BoltzTraP2 interpolated the bands from 872 irreducible k-points. The sums over the Fermi surface are at 300 K, without spin–orbit coupling. The plasma frequency is Drude's, unscreened. All electrons are taken to have one mean free path λ, which isn't calculated. Correlations that make electrons heavier are left out."], "structure": {"cell": {"a": 3.423, "b": 19.66, "c": 3.126}, "sites": [["Sc", "4c", 0, 0.07, 0.25], ["Nb", "4c", 0, 0.7965, 0.25], ["B", "4c", 0, 0.3844, 0.25], ["B", "4c", 0, 0.4773, 0.25], ["B", "4c", 0, 0.6651, 0.25]], "relaxed_in": "r²SCAN", "starting_structure": "a calculated one from the Alexandria database"}, "values": {"plasma_frequency_eV": 4.59, "rms_fermi_velocity_1e5_m_per_s": 5.36, "resistivity_times_mean_free_path_1e-16_ohm_m2": 13.2, "lowest_plasma_frequency_eV": 3.68, "highest_plasma_frequency_eV": 5.9, "resistivity_times_mean_free_path_along_best_axis_1e-16_ohm_m2": 7.98, "resistivity_times_mean_free_path_along_worst_axis_1e-16_ohm_m2": 20.5}, "ground_state": {"method": "r²SCAN", "program": "dft", "energy_above_hull_meV_per_atom": 26, "magnetic_order": "none"}, "notes_on_the_results": {"notes": ["The plasma frequency is 5.90 eV along c, 3.84 along b and 3.68 along a, with a root mean square of 4.59. On their own k-mesh, these sums have 0.29 states per eV and atom at the Fermi level.", "The resistivity times λ is 7.98 × 10⁻¹⁶ Ω m² along c, 18.9 along a and 20.5 along b, with a harmonic mean of 13.2."]}, "run_times": {"this_property": ["r²SCAN single point with band energies (10 atoms, 440 k-points, bands at 134 k-points): 18 s on 4 vCPUs (AMD EPYC).", "r²SCAN single point with band energies, 4 runs (10 atoms, 440 k-points): from 8 s (bands at 320 k-points) to 12 s (bands at 872 k-points) on 16 vCPUs (AMD EPYC), summing to 38 s.", "BoltzTraP2, band interpolation and Boltzmann transport, 3 runs (10 atoms): from 4 s (4 bands, 134 irreducible k-points) to 7 s (5 bands, 872 irreducible k-points) on 4 vCPUs (AMD EPYC), summing to 16 s.", "Together these used 12 vCPU-minutes."]}}